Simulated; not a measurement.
{"material": "amorphous Si₆₆Ca₂₂Y₁₂ oxide", "family": "silicate glasses and oxynitrides", "design": {"base": "Si", "second": "Ca", "second_percent": 22, "third": "Y", "third_percent": 12, "fourth": null, "fourth_percent": 0, "nitrogen": 0}, "nominal_atomic_percent": {"Ca": 8.09, "O": 63.24, "Si": 24.26, "Y": 4.41}, "method": "The learned potential PET-MAD-S 1.6 cooled 6 melts of about 99 atoms (starting temperature 3500 to 4400 K) at 77 to 97 K/ps, with its pressure corrected to DFT's, to 45% of their starting temperature, and then to 300 K in a few ps. r²SCAN+rVV10 then relaxed each glass's atoms and volume at 0 K. Springs kept the hot anions from pairing. So fast a quench leaves more disorder than a real glass has, and the composition may really crystallise or unmix. VASP then calculated the cells in r²SCAN+rVV10 at one k-point, without spin. A cell counts as relaxed if no force is over 0.15 eV/Å. A learned potential proposes how the ions follow a strain or a field, and directions in which it slides are pinned. That can leave one cell's modulus a fifth too high. The moduli are Voigt's averages, an upper bound. Neighbours are counted within 1.32 times the cation's usual distance to its three nearest anions, and their means are over the cations. The mean bond length averages each kind of bond's median. The formation energy is from the elements' crystals and molecules, whose runs had their own cutoff and k-meshes, with no correction. The electrons' responses are plain r²SCAN's. The spectrum is of independent electrons on a finer mesh, with the empty bands raised by HSE06's shift. Tauc's line is fitted where α is 30,000 to 200,000 per cm, and no gap is given where it ends well below the cells' lowest transitions. The index is at 633 nm, from ε∞ in a finite field, with that spectrum's dispersion.", "check_against_measurements": {"summary": "Against measurements on dense films and bulk glasses of oxides and oxynitrides, this method's mean error, and its root-mean-square error in a change, were: density 1% low and 5% (45 cases); Young's modulus 18% low and 21% (29 cases); index 1% high and 3% (34 cases); dielectric constant κ 3% low and 37% (76 cases); Tauc gap 13% low and 23% (31 cases, and 1 with no value). Over amorphous materials of all sorts, they were 1% high and 2% for 50 bond lengths, and 1% high and 13% for 53 coordination numbers. No formation energy or thermal conductivity was compared.", "properties": {"density": {"bar": "met", "least_change_taken_as_resolved": "12%"}, "Young's modulus": {"bar": "missed, with an error in a change of 21% (23% among films), against a bar of 11% and 64% for predicting no change", "least_change_taken_as_resolved": "26%"}, "refractive index": {"bar": "missed, with an error in a change of 4.1% among films, against a bar of 3.5% and 19% for predicting no change", "least_change_taken_as_resolved": "7%"}, "dielectric constant κ": {"bar": "missed, with an error in a change of 37% (45% among films), against a bar of 15% and 90% for predicting no change", "least_change_taken_as_resolved": "57%"}, "Tauc gap": {"bar": "missed, with an error in a change of 23%, against a bar of 9% and 39% for predicting no change", "least_change_taken_as_resolved": "26%"}, "mean bond length": {"bar": "missed, with an error in a change of 2.7% among films, against a bar of 2% and 22% for predicting no change", "least_change_taken_as_resolved": "4%"}, "mean coordination number": {"bar": "missed, with an error in a change of 13% (15% among films), against a bar of 10% and 69% for predicting no change", "least_change_taken_as_resolved": "17%"}}}, "density_g_per_cm3": {"mean": 2.884, "standard_error": 0.026, "cells": 6}, "youngs_modulus_gpa": {"mean": 71.616, "standard_error": 3.172, "cells": 6}, "refractive_index": {"mean": 1.607, "standard_error": 0.008, "cells": 4}, "static_dielectric_constant": {"mean": 6.916, "standard_error": 0.195, "cells": 4}, "tauc_gap_ev": {"mean": 6.654, "standard_error": 0.037, "cells": 4}, "mean_coordination": {"mean": 4.661, "standard_error": 0.043, "cells": 6}, "mean_bond_length_angstrom": {"mean": 1.94, "standard_error": 0.01, "cells": 6}, "formation_energy_ev_per_atom": {"mean": -3.182, "standard_error": 0.007, "cells": 6}, "reuss_lower_bound_on_youngs_modulus_gpa": 61.683, "neighbours": {"Ca": {"O": {"number": 5.917, "median_distance_angstrom": 2.379}}, "O": {"Ca": {"number": 0.757, "median_distance_angstrom": 2.379}, "Si": {"number": 1.536, "median_distance_angstrom": 1.63}, "Y": {"number": 0.416, "median_distance_angstrom": 2.288}}, "Si": {"O": {"number": 4.0, "median_distance_angstrom": 1.63}}, "Y": {"O": {"number": 6.0, "median_distance_angstrom": 2.288}}}, "spectrum": {"note": "Near and below the gap it includes the defect states that so fast a quench leaves.", "photon_energy_ev": [5.7, 6.2, 6.7, 7.2, 7.7, 8.2, 8.7, 9.2, 9.7], "epsilon_2": [0.002, 0.011, 0.044, 0.135, 0.321, 0.715, 1.22, 1.76, 2.086]}, "notes_on_the_results": {"remarks": ["HSE06's highest filled and lowest empty levels at Γ, which may be a defect's, lie 5.61, 5.56, 5.75, 5.97 eV apart in the cells. It puts the six levels on each side of the gap 1.18 eV further apart, on average, than r²SCAN does.", "Tauc's line is fitted to the cells' mean r²SCAN spectrum of independent electrons, raised by that much, where α is 30,000 to 200,000 cm⁻¹. α first reaches 10,000 cm⁻¹ at 6.85 eV and 100,000 cm⁻¹ at 7.95 eV.", "The cells' own indices are 1.584, 1.623, 1.606, 1.614, and those cells' mean density is 2.878 g/cm³."]}, "run_times": ["melt and quench on the learned potential PET-MAD-S 1.6 (with VASP's single points, to correct its pressure), 6 runs (98 to 103 atoms): 5,369 to 6,405 s each on 4 vCPUs (AMD EPYC).", "r²SCAN+rVV10 relaxation in VASP, 6 runs (98 to 103 atoms): 459 to 944 s each on 16 vCPUs (AMD EPYC, Intel Xeon).", "r²SCAN response to a field in VASP, 4 runs (98 to 103 atoms): 1,515 to 1,819 s each on 16 vCPUs (AMD EPYC, Intel Xeon).", "r²SCAN+rVV10 force constants in VASP, 4 runs (98 to 103 atoms): 532 to 667 s each on 16 vCPUs (AMD EPYC, Intel Xeon).", "r²SCAN+rVV10 elastic constants in VASP, 6 runs (98 to 103 atoms): 644 to 1,297 s each on 16 vCPUs (AMD EPYC, Intel Xeon).", "HSE06 levels in VASP, 4 runs (98 to 103 atoms): 202 to 389 s each on 16 vCPUs (AMD EPYC, Intel Xeon).", "r²SCAN optical spectrum in VASP, 4 runs (98 to 103 atoms): 505 to 735 s each on 16 vCPUs (AMD EPYC).", "r²SCAN response to a field in VASP (again, by damped steps, as the Born charges had missed their sum rule) (103 atoms): 2,616 s on 16 vCPUs (AMD EPYC)."]}